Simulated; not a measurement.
{"fragment": "IrF", "formula": "IrF", "face": "IrSi(011)", "about": "Part of a network of reactions for the thermal atomic layer deposition of IrSi on itself. The slab was cut from the crystal at rev-vdW-DF2's lattice (a = 5.556, b = 3.295, c = 6.265 Å), and is 7.4 Å thick, with its lowest 50% of atoms held and Si outermost. In rev-vdW-DF2 it had the lowest surface energy, by only 1 to 3%, of 38 endings of 9 low-index faces that aren't polar, each in its smallest cell, at chemical potentials midway between those of the film's equilibria with its two neighbouring solids. In rev-vdW-DF2's tests of this slab with Cl, CO and an adatom, a finer k-mesh than the energies' moved an energy of adsorption by up to 0.03 eV (1.6%), and more held layers by 0.07 eV (4.1%), where the percentages are of those energies' mean size.", "method": "Plane-wave PAW DFT. rev-vdW-DF2 made the structures and vibrations, from starts that learned potentials proposed, and r²SCAN+rVV10, optB88-vdW and RPBE are single points on those structures. optB88-vdW is close kin to rev-vdW-DF2, so their agreement shows little, and RPBE has no dispersion, so it binds large fragments too weakly. A star marks what is adsorbed. Each fragment is alone in its cell on a clean face, where a film that grows is crowded and rough. Energies are electronic, with no zero-point energy unless they say so. The slab is Ir48Si48, with its lowest 48 atoms held, in a cell of 1.57 nm² by 25 Å, with a dipole correction. Its k-mesh is 2×2 shifted for structures and 2×2 shifted for energies, which are extrapolated from a Gaussian smearing of 0.2 eV. Each energy had a search for lower electronic states. rev-vdW-DF2's also tested for a magnet, and the other methods have spin only where it found one. Free molecules and solids were relaxed in rev-vdW-DF2 too, in cells and meshes of their own, and each method has one cutoff for them and the slab. Atoms count as bonded within 1.22 times the sum of their covalent radii plus 0.1 Å, and hollows of different stacking aren't told apart. Wavenumbers are with the slab held still, so by the reduced mass the stretch of a bond to one of its atoms is too low, by up to about half where that atom is much the lighter.", "search": "The learned potential PET-MAD relaxed 40 starts, which were made by docking it at random sites. It then tried 16 changes to the lowest. Another learned potential relaxed 48 more starts. DFT relaxed 4 of the proposed structures.", "known_errors": ["Against 9 binding energies of H, O and small molecules on Ru, Rh and Ir, derived from measurements, the mean absolute error was 0.33 eV (29% of the mean size) in rev-vdW-DF2, 0.49 (43%) in r²SCAN+rVV10, 0.33 (29%) in optB88-vdW and 0.29 (25%) in RPBE. In rev-vdW-DF2, all of them were too strong. RPBE's error is mostly that of NH₃ and two alkanes, which it binds too weakly or not at all. In rev-vdW-DF2, 7 differences between them of over 0.2 eV (0.61 on average) were 25% off, and 100% had the right sign. So rev-vdW-DF2 missed our pass mark (0.2 eV and 25%, with differences under 50% off and 85% right in sign). Trends between faces are barely tested. No measured case had a halogen, a precursor or a large ligand, or was on Mo or a compound.", "In all 26 whole reactions that were checked against tabulated enthalpies (of metal halides, carbonyls and RuO₄), all four methods put the way from the gaseous precursor to the film too far uphill, by a mean 1.6 to 1.9 eV a molecule (47% to 57% of the mean size). Their spread doesn't show this error, and how it's shared among the steps is unknown.", "A random 75 early fragments were searched again, about three times as hard and from another seed. In rev-vdW-DF2 that found a state over 0.1 eV lower (3% of a mean formation energy) in 6 of them, by at most 0.8 eV. The larger ones among them had had about 50 to 65 starts on PET-MAD, where later ones have 112."], "first_starts_that_became_something_else_on_PET-MAD": {"Ir* + F*": 10}, "formation_energy_eV": {"reaction": "Ir(solid) + HF(g) → IrF* + 0.5 H2(g)", "rev-vdW-DF2": 0.63, "r²SCAN+rVV10": 0.68, "optB88-vdW": 0.46, "RPBE": 0.65, "range": "0.22 eV, 36% of their mean size (0.22 eV without RPBE)", "signs": "agree"}, "in_rev-vdW-DF2": {"bonded": "Ir to 4 Ir and 2 Si", "bonds_to_the_slab_Å": {"Ir1–Si(s)": [2.25, 2.45], "Ir1–Ir(s)": [2.6, 2.68, 2.77, 2.95]}, "own_bonds_Å": {"Ir1–F2": 1.93}, "bader_charge_e": -0.96, "bader_charges_e": {"Ir1": -0.38, "F2": -0.58}, "work_function_eV": {"clean": 4.95, "with_it": 5.29}, "d_band_centre_of_the_bonded_atoms_when_clean_eV": -2.11, "largest_move_of_a_slab_atom_Å": 0.57, "wavenumbers_cm-1": "48 88 117 135 160 552", "poses_and_their_eV_above_it_on_the_structures_mesh": [["Ir to 4 Ir and 2 Si", 0.0], ["Ir to 2 Ir and 2 Si", 0.07]], "structure_Å": "Ir1 0.00 0.00 0.79; F2 -0.85 0.20 2.51; Si(s) -0.18 0.15 -1.65; Ir(s) 1.83 1.29 -0.70; Ir(s) -2.48 -0.19 -0.81; Ir(s) -0.48 -2.13 -0.62; Ir(s) -0.76 2.34 -0.48; Si(s) 1.90 -1.15 0.44"}, "run_times": ["a search for a fragment's poses with the learned potential PET-MAD (98 atoms): 128 s on 16 vCPUs (AMD EPYC).", "relaxations with a learned potential, and not DFT (98 atoms): 7 s on one shared H100.", "rev-vdW-DF2 relaxation of a slab, 5 runs (96 to 98 atoms): 55 to 550 s each on 16 vCPUs (AMD EPYC, Intel Xeon).", "rev-vdW-DF2 single point on a slab, with a search for lower electronic states, 4 runs (96 to 98 atoms): 29 to 266 s each on 16 vCPUs (AMD EPYC).", "r²SCAN+rVV10 single point on a slab, with a search for lower electronic states, 2 runs (96 to 98 atoms): 116 to 166 s each on 16 vCPUs (AMD EPYC).", "optB88-vdW single point on a slab, with a search for lower electronic states, 2 runs (96 to 98 atoms): 31 to 41 s each on 16 vCPUs (AMD EPYC).", "RPBE single point on a slab, with a search for lower electronic states, 2 runs (96 to 98 atoms): 21 to 38 s each on 16 vCPUs (AMD EPYC).", "rev-vdW-DF2 force constants of an adsorbate by finite differences in the DFT code (98 atoms): 335 s on 16 vCPUs (Intel Xeon)."]}